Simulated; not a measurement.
{"formula": "CoCrSe2", "space_group": "Pmm2", "property": "magnetic moments under pressure", "method": {"name": "r²SCAN+rVV10, from cells of slightly less and more volume with the shape and atoms relaxed, at 0 K", "program": "dft", "known_error": "In our tests of r²SCAN on three strongly magnetic metals, the net moment's fall with pressure was within 12% of the measured one in two of them, but three times too small in YFe₂, and in 29 crystals whose d ln m/d ln V was 1 or more, another meta-GGA found no magnetic order in half, and typically differed by a factor of two in the rest."}, "notes": ["Its molecules, chains or layers are only weakly bound to one another, so the modulus, and any slope per GPa, is rough.", "The remaining notes are on the crystal's structure and ground state.", "Without a U, r²SCAN+rVV10 can turn an insulating sulfide or selenide with moments into a metal, as r²SCAN did GaV₄S₈ in our tests, though most such metals had no gap in HSE06 either.", "r²SCAN+rVV10 can give a metal moments that are too large, or that the real one lacks, and can choose the wrong order.", "r²SCAN puts the magnetic metals Cr, Fe and Co too low in energy beside many of their compounds, so this crystal's energy above the hull may be too high."], "caution": "Some of these results are doubtful; see the notes after them.", "values": {"log_moment_slope_with_log_volume": 0.35, "hydrostatic_bulk_modulus_GPa": 25.8}, "structure": {"cell": {"a": 3.852, "b": 3.874, "c": 5.521}, "sites": [["Co", "1a", 0, 0, 0], ["Cr", "1d", 0.5, 0.5, 0.0043], ["Se", "1b", 0, 0.5, 0.7425], ["Se", "1c", 0.5, 0, 0.264]], "relaxed_in": "r²SCAN+rVV10", "starting_structure": "a calculated one from the Alexandria database"}, "ground_state": {"method": "r²SCAN+rVV10", "program": "dft", "energy_above_hull_meV_per_atom": 179, "magnetic_order": "antiferromagnetic"}, "notes_on_the_results": {"notes": ["With 2% less and more volume (steps of 0.02 in ln V), and the shape and atoms relaxed, in the same magnetic order, the pressure changes by +0.56 and −0.47 GPa, which is a bulk modulus of 25.8 GPa. Each 1% of volume changes a by 0.17%, b by 0.12% and c by 0.71%.", "The integral of the spin density's size, which is 1.45 μB per atom, changes by −0.71% when squeezed and by +0.67% when stretched, so d ln m/d ln V is 0.35.", "Its elastic constants didn't settle whether the structure is mechanically stable, and these results are for it with its symmetry kept.", "The remaining notes are on the crystal's structure and ground state.", "The crystal's structure is within 0.1 Å of space group P-4m2.", "The crystal's relaxation began in space group Pm with 4 atoms in the primitive cell, and ended within 0.03 Å of the higher symmetry of space group Pmm2."]}, "run_times": {"this_property": ["r²SCAN+rVV10 relaxation in a fixed cell, 6 runs (8 atoms, 540 k-points, spin-polarised): from 32 s (2 steps) to 50 s (4 steps) on 16 vCPUs (AMD EPYC), summing to 4.0 min."]}}